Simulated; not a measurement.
{"subject": "γ-InSe with Zn on 3.12% of the In sites (5.3×10²⁰ cm⁻³)", "series": ["Dopants on 3.12% of the In sites of γ-InSe (5.3×10²⁰ cm⁻³)", "Zn on In in γ-InSe"], "host": {"name": "γ-InSe", "space_group": "R3m", "conventional_vectors_ang": {"a": [4.019, 0.0, 0.0], "b": [-2.01, 3.481, 0.0], "c": [0.0, 0.0, 25.252]}, "about": "Its lattice was relaxed beforehand in our DFT code, with r²SCAN+rVV10. It's the bulk layered crystal, and not a monolayer. Where the cell has several layers, only one holds a dopant.", "conduction_edge_at": "Z", "valence_edge_at": "Z"}, "cell": {"about": "One neutral dopant in a periodic cell with the undoped lattice, so the dopants form an ordered array, all of them substitutional, with no pairs, clusters or compensating defects. It doesn't show whether so much can be dissolved, or how much of it would be active in a real sample. In particular, one neutral dopant can't form a negative DX centre by taking another's electron.", "formula": "In31Se32Zn", "nearest_dopants_apart_ang": 12.5, "vectors_ang": [[-8.038, 4.641, 8.417], [-8.038, -4.641, -8.417], [0.0, -9.282, 8.417]]}, "structure": {"method": "r²SCAN+rVV10 in VASP 6.6.1 (our patched build), on a k-mesh of 3×3×3, through Γ, with our own optimiser. PBEsol first relaxed 12 starts with no symmetry in a cell of 64 atoms: the dopant on each of the 2 distinct sites, and on the best one or two, with its neighbours moved out or in, with a bond broken in either of two ways, and shaken. r²SCAN+rVV10 then relaxed the lowest few there, each with the symmetry that it nearly had, and the best once more with no symmetry and a bond stretched. A form with less symmetry is taken only if it's lower by about 0.03 eV. In r²SCAN+rVV10, a dopant whose valence differs from the replaced atom's began with a moment, and unless one is given lost it, or was lower without it. A hybrid's own relaxation, which wasn't run, might trap a carrier that this leaves free.", "site": "In 3a, beside 3 Se and 1 In (in its layer's lower half, along z)", "point_group": "3m", "keeps_the_site's_symmetry": true, "dopant's_move_ang": 0.16, "bonds_ang": ["Se 2.475", "Se 2.475", "Se 2.475", "In 2.649"], "the_replaced_atom's_bonds_ang": ["Se 2.645", "Se 2.645", "Se 2.645", "In 2.787"], "atoms_near_the_dopant_ang": ["Zn 0.000 0.000 0.000", "Se 1.944 -1.122 -1.042", "Se 0.000 2.245 -1.043", "Se -1.944 -1.122 -1.042", "In 0.000 0.000 2.649", "In -2.001 -3.451 0.154", "In 1.988 3.458 0.154", "In -1.988 3.458 0.154", "In -3.989 -0.007 0.154", "In 2.001 -3.451 0.154", "In 3.989 -0.007 0.154"], "other_forms": [{"energy_over_it_eV": 0.01, "site": "In 3a, beside 3 Se and 1 In (in its layer's upper half, along z)", "point_group": "3m", "keeps_the_site's_symmetry": true, "dopant's_move_ang": 0.13, "bonds_ang": ["Se 2.477", "Se 2.477", "Se 2.477", "In 2.638"]}], "notes": ["Another site or form lies close, and the other methods might prefer it."]}, "lattice_strain": {"method": "r²SCAN+rVV10 in VASP 6.6.1 (our patched build): the doped cell's stress, less the undoped cell's and corrected for the plane waves' cutoff and the forces left on its atoms, over the host's stiffness. This is the strain that would free the cell, to first order, averaged over the dopant's orientations. It includes the free carriers' own effect. The bands below are at the undoped lattice, and the gap's further change is the undoped host's under this strain, in r²SCAN+rVV10.", "known_error": "Against measured lattices, for 17 dopants in Si, Ge, diamond, GaAs, GaSb and two oxides, the median error in the strain over the dopants' density was 0.25 Å³, or 9%, with every sign right, which passed our check. In those oxides, Nb's in SrTiO₃ was 1% too large, and Sn's in In₂O₃ 37% too small. It has no layered host.", "mean_linear_strain_percent": -0.35, "by_axis_percent": {"across c": 0.106, "along c": -1.262}, "linear_strain_over_the_dopants'_density_ang3": -6.6, "gap's_further_change_eV": -0.085}, "bands": {"method": "Each method is a self-consistent run in VASP 6.6.1 (our patched build) on the structure above, with a Gaussian smearing of 0.08 eV and no spin–orbit coupling. Our own script unfolds its orbitals by projecting them on the host's Bloch states. A doped cell's band edge is where most of the weight of the host's edge state has gone, so the dopant's own states may lie in the gap beyond it. Where the dopant splits degenerate states, an edge or valley is the mean of those that fold onto one k-point of the cell. Changes are from the same cell with no dopant, and an edge's own shift is against the mean potential at the cores of the host's atoms beyond the dopant's neighbours. A share on an atom is that of the weight within all the atoms' spheres. Carriers count as free where over half of their orbital (or 35%, if that gives a whole number of them) lies on the host's few states nearest the edge, or nearly all on its nearest dozen, and the edge itself holds some. Two filled orbitals that share one such state evenly count as one. The plane waves reach 430 eV, with the PAW files In_d_GW, Se_GW and Zn_GW. The undoped host's Fermi surface for that many carriers comes from fine k-meshes of its primitive cell, in the same method, at 0 K, and gives the rigid bands' values. The unfolded band's shift and slope at 4 pairs of k-points then give the values with the dopant, and those with the same carriers in a uniform background in its place. Those points lie away from the array's Bragg planes, on HSE06's surface for the nearest of 0.5, 1, 2 or 3 carriers in the cell. An ordered array also slows an orbital just by mixing in the host's states that it folds nearby, as a random alloy wouldn't. So the slope is divided by that which the same mixture of up to 14 of the nearest would have in the rigid bands. The Fermi level and the edges keep the array's repulsion between those states, except among nearly level ones, whose mean is taken. The optical mass is ne²/ε₀ωp², with ωp unscreened, so a measured plasma edge lies lower by about √ε∞. It has no enhancement by phonons. None of these functionals has the carriers' dynamical screening, which narrows a real doped crystal's gap, and only the hybrid has part of their exchange. The absorption edge is the lowest vertical transition that the carriers don't block, whether or not it's allowed, with no excitons or band tails. The band that holds no carriers is taken to shift as its edge does. The array folds host states near the valence edge onto each other, and the dopant's self-consistent potential mixes them. The scattering potential is the root-mean-square matrix element between those that first become nearly level, about 0.36 eV from the edge and 0.52 Å⁻¹ apart, times the cell's volume. Where a second band is nearly level at the same wavevector, the mean includes the element with it too, which may be zero by symmetry. In the Born approximation the rate of scattering between them goes as its square. It isn't a mobility, and says nothing of scattering between other states. It's left out where the dopant mixes them strongly with further levels.", "known_error": "The masses missed our check against measured plasma energies: for 10 pairs of host and dopant, HSE06's median error was 32%, and the meta-GGAs' 19 to 34%. In HSE06, Mo in In₂O₃ got no mass, and counts as a miss. P in Ge was within 1%, Sn in In₂O₃ about 10% too light, C in GaAs 45% too heavy, and Nb in SrTiO₃ 65% too light. Two labs' masses for Al in ZnO themselves differ by a factor of 1.8. The rise of the absorption edge, or of the Fermi level over the valence edge, missed our check: for 10 donors in oxides and GaN, HSE06's was always above the measured one, by a median of 0.24 eV, or 82%, and the meta-GGAs' by 0.23 to 0.29 eV. It had the right order in 39 of the 41 pairs of one lab's samples that differ by over 0.05 eV. The gap's narrowing by carriers missed our check: for Si in β-Ga₂O₃ and Zn in GaAs, HSE06 gave only about 12% of that inferred from measurements, and the meta-GGAs about 5%. In our tests on F in ZnO and Al in Si, a cutoff of 620 eV with finer grids moved the meta-GGAs' change of gap, Fermi level and mass by at most 1%. For Al in 54 atoms of Si, a finer k-mesh moved HSE06's by 3%, 1% and under 1%. The array's shape matters. For 147 dopants in two shapes of cell, scaled to one concentration, r²SCAN's change of gap differed by a median of 0.012 eV (28% of it), and for one in ten by over 0.04 eV, or more than its own size. Between two shapes of cell, for 120 donors and acceptors in r²SCAN, the dopant's effect on the Fermi level differed by a median of 0.006 eV (2% of its depth), and for one in ten by over 0.04 eV (9%). Its effect on the mass differed by under 4% of the mass for nine in ten. ", "r²SCAN, a meta-GGA": {"k_mesh": "4×4×4, shifted off Γ", "spin": "It was run without spin.", "outcome": "Each dopant gives 1 free hole to the host's valence band, or 5.3×10²⁰ cm⁻³.", "undoped_gap_eV": 0.814, "gap_change_eV": -0.045, "conduction_edge": {"shift_eV": 0.051, "weight_kept_percent": 99, "on_the_dopant_percent": 0.7}, "valence_edge": {"shift_eV": 0.096, "weight_kept_percent": 94, "on_the_dopant_percent": 2.0}, "free_holes": {"with_the_dopant": {"fermi_level_below_the_valence_edge_eV": 0.288, "fermi_level_below_the_conduction_edge_eV": 1.058, "absorption_edge's_rise_eV": 0.524, "optical_mass_in_electron_masses": 0.559, "unscreened_plasma_energy_eV": 1.14}, "undoped_in_a_uniform_background": {"gap_change_eV": 0.017, "fermi_level_below_the_valence_edge_eV": 0.311, "absorption_edge's_rise_eV": 0.609, "optical_mass_in_electron_masses": 0.549, "unscreened_plasma_energy_eV": 1.15}, "undoped_with_rigid_bands": {"fermi_level_below_the_valence_edge_eV": 0.312, "absorption_edge's_rise_eV": 0.593, "optical_mass_in_electron_masses": 0.546, "optical_mass_by_axis": {"across c": 1.37, "along c": 0.248}, "unscreened_plasma_energy_eV": 1.16, "states_at_the_fermi_level_per_eV_cm3": 2.9e+21}, "rigid_bands'_change_with_spin_orbit_coupling": {"fermi_level's_depth_eV": 0.013, "optical_mass_percent": 1}}, "band_at_the_fermi_surface": {"slope_over_the_undoped_band's": 0.98, "at_each_pair_of_k_points": [0.97, 0.97, 0.97, 0.98], "with_only_the_seven_nearest_put_down_to_the_array": 0.96, "with_the_array's_own_slowing": 0.78, "weight_kept_percent": 80, "on_the_dopant_percent": 3.5, "mostly_in_its_shell": "p", "on_the_replaced_atom_when_undoped_percent": 0.9}, "scattering_potential_for_holes_eV_ang3": 160.0}, "TASK, a meta-GGA made for band gaps": {"k_mesh": "4×4×4, shifted off Γ", "spin": "It was run without spin.", "outcome": "Each dopant gives 1 free hole to the host's valence band, or 5.3×10²⁰ cm⁻³.", "undoped_gap_eV": 1.502, "gap_change_eV": -0.046, "conduction_edge": {"shift_eV": 0.055, "weight_kept_percent": 98, "on_the_dopant_percent": 0.5}, "valence_edge": {"shift_eV": 0.101, "weight_kept_percent": 93, "on_the_dopant_percent": 2.1}, "free_holes": {"with_the_dopant": {"fermi_level_below_the_valence_edge_eV": 0.294, "fermi_level_below_the_conduction_edge_eV": 1.75, "absorption_edge's_rise_eV": 0.518, "optical_mass_in_electron_masses": 0.599, "unscreened_plasma_energy_eV": 1.11}, "undoped_in_a_uniform_background": {"gap_change_eV": 0.018, "fermi_level_below_the_valence_edge_eV": 0.324, "absorption_edge's_rise_eV": 0.612, "optical_mass_in_electron_masses": 0.58, "unscreened_plasma_energy_eV": 1.12}, "undoped_with_rigid_bands": {"fermi_level_below_the_valence_edge_eV": 0.325, "absorption_edge's_rise_eV": 0.595, "optical_mass_in_electron_masses": 0.578, "optical_mass_by_axis": {"across c": 1.32, "along c": 0.272}, "unscreened_plasma_energy_eV": 1.13, "states_at_the_fermi_level_per_eV_cm3": 2.8e+21}}, "band_at_the_fermi_surface": {"slope_over_the_undoped_band's": 0.97, "at_each_pair_of_k_points": [0.97, 0.96, 0.97, 0.96], "with_only_the_seven_nearest_put_down_to_the_array": 0.95, "with_the_array's_own_slowing": 0.79, "weight_kept_percent": 79, "on_the_dopant_percent": 3.8, "mostly_in_its_shell": "p", "on_the_replaced_atom_when_undoped_percent": 0.9}, "scattering_potential_for_holes_eV_ang3": 170.0}, "LAK, a meta-GGA made for gaps and bonding": {"k_mesh": "4×4×4, shifted off Γ", "spin": "It was run without spin.", "outcome": "Each dopant gives 1 free hole to the host's valence band, or 5.3×10²⁰ cm⁻³.", "undoped_gap_eV": 1.152, "gap_change_eV": -0.051, "conduction_edge": {"shift_eV": 0.051, "weight_kept_percent": 99, "on_the_dopant_percent": 0.7}, "valence_edge": {"shift_eV": 0.102, "weight_kept_percent": 93, "on_the_dopant_percent": 2.2}, "free_holes": {"with_the_dopant": {"fermi_level_below_the_valence_edge_eV": 0.283, "fermi_level_below_the_conduction_edge_eV": 1.383, "absorption_edge's_rise_eV": 0.503, "optical_mass_in_electron_masses": 0.574, "unscreened_plasma_energy_eV": 1.13}, "undoped_in_a_uniform_background": {"gap_change_eV": 0.011, "fermi_level_below_the_valence_edge_eV": 0.309, "absorption_edge's_rise_eV": 0.592, "optical_mass_in_electron_masses": 0.561, "unscreened_plasma_energy_eV": 1.14}, "undoped_with_rigid_bands": {"fermi_level_below_the_valence_edge_eV": 0.31, "absorption_edge's_rise_eV": 0.581, "optical_mass_in_electron_masses": 0.559, "optical_mass_by_axis": {"across c": 1.41, "along c": 0.254}, "unscreened_plasma_energy_eV": 1.14, "states_at_the_fermi_level_per_eV_cm3": 2.9e+21}}, "band_at_the_fermi_surface": {"slope_over_the_undoped_band's": 0.97, "at_each_pair_of_k_points": [0.97, 0.97, 0.97, 0.98], "with_only_the_seven_nearest_put_down_to_the_array": 0.95, "with_the_array's_own_slowing": 0.78, "weight_kept_percent": 79, "on_the_dopant_percent": 3.9, "mostly_in_its_shell": "p", "on_the_replaced_atom_when_undoped_percent": 0.9}, "scattering_potential_for_holes_eV_ang3": 160.0}, "no_result": {"HSE06": "It wasn't run in this cell."}, "agreement": "The methods agree on the number of free carriers. At the undoped lattice the gap narrows in r²SCAN, TASK and LAK. Against the rigid bands', the optical mass changes by no more than 8% in r²SCAN, TASK and LAK."}, "run_times": ["PBEsol relaxation of a doped cell in VASP, 12 runs (64 atoms): 183 to 442 s each on 16 vCPUs (AMD EPYC, Intel Xeon).", "r²SCAN+rVV10 relaxation of a doped cell in VASP, 3 runs (64 atoms): 2,498 to 9,432 s each on 32 vCPUs (AMD EPYC, Intel Xeon).", "r²SCAN bands of the doped cell in VASP (64 atoms): 2,118 s on 32 vCPUs (AMD EPYC).", "r²SCAN+rVV10 stress of the doped cell in VASP (64 atoms): 2,290 s on 32 vCPUs (Intel Xeon).", "r²SCAN+rVV10 stress of the undoped cell in VASP (64 atoms): 2,984 s on 32 vCPUs (Intel Xeon).", "r²SCAN bands of the undoped cell in VASP (64 atoms): 1,643 s on 32 vCPUs (Intel Xeon).", "r²SCAN bands of the undoped cell with carriers in a uniform background in VASP (64 atoms): 1,642 s on 32 vCPUs (Intel Xeon).", "TASK bands of the doped cell in VASP (64 atoms): 1,813 s on 32 vCPUs (AMD EPYC).", "TASK bands of the undoped cell in VASP (64 atoms): 1,427 s on 32 vCPUs (Intel Xeon).", "TASK bands of the undoped cell with carriers in a uniform background in VASP (64 atoms): 2,084 s on 32 vCPUs (Intel Xeon).", "LAK bands of the doped cell in VASP (64 atoms): 1,844 s on 32 vCPUs (Intel Xeon).", "LAK bands of the undoped cell in VASP (64 atoms): 1,172 s on 32 vCPUs (AMD EPYC).", "LAK bands of the undoped cell with carriers in a uniform background in VASP (64 atoms): 3,847 s on 32 vCPUs (AMD EPYC)."]}